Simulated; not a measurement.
{"formula": "K2B4O7", "space_group": "P-1", "property": "relaxed structure and ground state", "method": {"name": "vdW-DF2", "program": "VASP 6.6.1", "in_general": "The crystal is relaxed with density functional theory in VASP, a plane-wave PAW code, using vdW-DF2, a nonlocal van der Waals functional, with spin. DFT starts from a learned potential's guess (PET-MAD or PET-OMat) where that lies near the starting structure, and from the starting structure too where the guess goes far. A few collinear magnetic orders are tried wherever a moment survives, and the relaxation keeps the starting symmetry unless such an order lowers it. All this is at 0 K, for perfectly ordered crystals, without zero-point energy, spin–orbit coupling or a Hubbard U. VASP gives the energies, forces and stresses, and our own optimiser moves the atoms and the cell, with the stress corrected for the finite cutoff."}, "structure": {"cell": {"a": 6.574, "b": 9.735, "c": 10.546, "alpha": 89.27, "beta": 77.4, "gamma": 78.97}, "sites": [["K", "2i", 0.1291, 0.1252, 0.0422], ["K", "2i", 0.1638, 0.5179, 0.1236], ["K", "2i", 0.2524, 0.9978, 0.4098], ["K", "2i", 0.2913, 0.6265, 0.5026], ["B", "2i", 0.0447, 0.1541, 0.7318], ["B", "2i", 0.166, 0.3, 0.5453], ["B", "2i", 0.3086, 0.9116, 0.7303], ["B", "2i", 0.3085, 0.3133, 0.7488], ["B", "2i", 0.3706, 0.8092, 0.1581], ["B", "2i", 0.3742, 0.556, 0.8122], ["B", "2i", 0.383, 0.2969, 0.3144], ["B", "2i", 0.4435, 0.7774, 0.9067], ["O", "2i", 0.0103, 0.2283, 0.6079], ["O", "2i", 0.1569, 0.8719, 0.1843], ["O", "2i", 0.1466, 0.2341, 0.8054], ["O", "2i", 0.1759, 0.0125, 0.6783], ["O", "2i", 0.1804, 0.3192, 0.4128], ["O", "2i", 0.2666, 0.4466, 0.8302], ["O", "2i", 0.2993, 0.9015, 0.8622], ["O", "2i", 0.2967, 0.3514, 0.6099], ["O", "2i", 0.3286, 0.6539, 0.914], ["O", "2i", 0.3518, 0.2548, 0.1894], ["O", "2i", 0.4556, 0.8177, 0.6401], ["O", "2i", 0.4662, 0.7643, 0.26], ["O", "2i", 0.4748, 0.431, 0.3003], ["O", "2i", 0.4889, 0.8019, 0.0327]], "relaxed_in": "vdW-DF2", "starting_structure": "a measured one from the Crystallography Open Database", "before_relaxation": {"space_group": "P-1", "cell": {"a": 6.484, "b": 9.604, "c": 10.413, "alpha": 89.28, "beta": 77.25, "gamma": 78.75}, "sites": [["K", "2i", 0.1306, 0.1249, 0.0414], ["K", "2i", 0.1639, 0.52, 0.1255], ["K", "2i", 0.2508, 0.9988, 0.4071], ["K", "2i", 0.2876, 0.6257, 0.5026], ["B", "2i", 0.0498, 0.1547, 0.7321], ["B", "2i", 0.1685, 0.3, 0.5461], ["B", "2i", 0.3088, 0.9112, 0.7296], ["B", "2i", 0.3134, 0.3137, 0.7492], ["B", "2i", 0.3668, 0.8075, 0.1562], ["B", "2i", 0.3747, 0.5566, 0.8119], ["B", "2i", 0.3839, 0.2978, 0.3157], ["B", "2i", 0.4431, 0.7772, 0.9055], ["O", "2i", 0.0119, 0.23, 0.6102], ["O", "2i", 0.1519, 0.8687, 0.181], ["O", "2i", 0.1553, 0.2313, 0.8057], ["O", "2i", 0.1762, 0.0121, 0.6775], ["O", "2i", 0.1803, 0.3206, 0.4147], ["O", "2i", 0.2669, 0.4467, 0.8306], ["O", "2i", 0.2982, 0.9015, 0.8621], ["O", "2i", 0.3034, 0.3501, 0.6101], ["O", "2i", 0.329, 0.6545, 0.9134], ["O", "2i", 0.351, 0.2554, 0.1907], ["O", "2i", 0.4554, 0.8167, 0.639], ["O", "2i", 0.4593, 0.7619, 0.2593], ["O", "2i", 0.4749, 0.431, 0.3019], ["O", "2i", 0.4884, 0.8023, 0.0314]]}}, "values": {"volume_Å3_per_atom": 12.43, "density_g_per_cm3": 2.4, "formation_energy_eV_per_atom": -2.592, "band_gap_eV": 4.5, "least_direct_gap_eV": 4.54, "magnetic_order": "none"}, "measured": ["Measured at an unlisted temperature: a = 6.484 Å, b = 9.604 Å, c = 10.413 Å, α = 89.28°, β = 77.25° and γ = 78.75° (Krogh-Moe, Acta Crystallographica B 28, 3089, 1972; COD 2107366). The relaxed volume is 4.2% larger. In the measured cell, the relaxed fractional coordinates put every atom within 0.07 Å of its measured place."], "notes_on_the_results": {"notes": ["Relaxed K₂B₄O₇: space group P-1, 52 atoms in the primitive cell, 12.43 Å³ per atom, 2.40 g/cm³", "Neighbours: K1 has 8 O (6 at 2.69 to 2.87 and 2 at 3.29 to 3.34 Å) [2 more O at 3.54 to 3.59 Å]. K2 has 7 O at 2.69 to 3.38 Å [2 more O at 3.50 to 3.60 Å]. K3 has 10 O at 2.75 to 3.45 Å and 1 K at 3.44 Å [1 more O at 3.65 Å]. K4 has 8 O at 2.68 to 2.98 Å [1 more O at 3.40 Å]. B1, B4, B7 and B8 have 4 O at 1.45 to 1.53 Å. B2, B3, B5 and B6 have 3 O at 1.37 to 1.40 Å. O1 and O9 have 2 B at 1.39 to 1.53 Å (117 to 121° apart) and 3 K (1 at 2.68 to 2.69 and 2 at 3.04 to 3.38 Å). O2, O3, O5, O7, O8 and O12 have 2 B at 1.37 to 1.52 Å (117 to 137° apart) and 2 K at 2.69 to 3.07 Å. O4 and O6 have 2 B at 1.38 to 1.52 Å (129 to 132° apart) and 2 K (1 at 2.72 to 2.77 and 1 at 3.08 to 3.17 Å). O10 and O11 have 2 B at 1.40 to 1.53 Å (111 to 120° apart) and 3 K (2 at 2.77 to 2.87 and 1 at 3.34 to 3.45 Å). O13 has 2 B at 1.39 and 1.53 Å (118° apart) and 3 K (1 at 2.78, 1 at 2.83 and 1 at 3.05 Å). O14 has 2 B at 1.37 and 1.46 Å (133° apart) and 1 K at 2.69 Å. The shortest K–B distance is 3.10 Å and K–K 3.31 Å.", "Formation energy: −2.592 eV per atom, from bcc K (space group Im-3m), α-rhombohedral B (space group R-3m) and O₂ molecules.", "Magnetism: no moments survive from a start with parallel spins.", "Band gap (vdW-DF2): 4.50 eV, indirect, from the zone-boundary point k = (0.5, 0.5, 0) to Γ. The least direct gap is 4.54 eV, at Γ. Here k is in the reciprocal axes of the conventional cell."]}, "run_times": {"this_calculation": ["The learned potential PET-MAD, first guess at the structure, which DFT may not use (52 atoms): 28 s on 4 vCPUs (Intel Xeon).", "VASP, vdW-DF2 single point, 2 runs (52 atoms): 3.5 min (12 k-points, spin-polarised, light settings) and 6.8 min (40 k-points) on 32 vCPUs (AMD EPYC).", "The learned potential PET-OMat, finite-difference Hessian to precondition DFT's relaxation (52 atoms): 22 s on 4 vCPUs (Intel Xeon).", "VASP, vdW-DF2 relaxation (52 atoms, 12 k-points, 7 steps): 16 min on 32 vCPUs (AMD EPYC).", "VASP, vdW-DF2 single point with band energies (52 atoms, 18 k-points, bands at 141 k-points): 40 min on 32 vCPUs (AMD EPYC).", "Together these used 36 vCPU-hours."]}}